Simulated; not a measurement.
{"formula": "Y2Ag3BiSe6", "space_group": "C2/m", "property": "Bader charges", "method": {"name": "r²SCAN, with Bader's analysis of the density", "program": "our DFT code", "known_error": "In our tests on over 100 crystals, our DFT code's and VASP's mean charges of an element differed by 0.01 e in the median, and by about 0.3 e at most, in perchlorates, where our DFT code's match a calculation with all the electrons."}, "notes": ["Sites are numbered by element in the order of the structure's list, and are given only where an element's atoms differ by 0.05 e or more.", "A Bader charge is not an oxidation state: in a salt it's usually smaller, and in an alloy it also counts how the atoms share the space.", "Our own script averages the atoms' charges, and gives any maximum of the density on a bond between two like atoms of a non-metal or metalloid to those atoms.", "The values leave out spin–orbit coupling.", "The remaining notes are on the crystal's structure and ground state.", "r²SCAN puts Cu's and Ag's filled d levels too high, so such a compound's gap is typically 0.6 to 1.1 eV too narrow, and can close.", "With spin–orbit coupling a gap in r²SCAN is usually too narrow, so it needn't be nearer the real one than the gap without."], "structure": {"cell": {"a": 17.688, "b": 4.158, "c": 8.105, "beta": 100.75}, "sites": [["Ag", "2a", 0, 0, 0], ["Ag", "4i", 0.3316, 0, 0.6774], ["Y", "4i", 0.3326, 0, 0.1706], ["Bi", "2c", 0, 0, 0.5], ["Se", "4i", 0.1675, 0, 0.0758], ["Se", "4i", 0.1684, 0, 0.5835], ["Se", "4i", 0.4995, 0, 0.2427]], "relaxed_in": "r²SCAN", "starting_structure": "a calculated one from the Alexandria database"}, "values": {"mean_charges_e": {"Ag": 0.43, "Y": 1.97, "Bi": 1.14, "Se": -1.06}, "charges_of_unlike_sites_e": {"Se1": -1.19, "Se2": -1.07, "Se3": -0.92}, "mean_basin_volumes_Å3": {"Ag": 20.0, "Y": 15.3, "Bi": 23.2, "Se": 29.9}}, "ground_state": {"method": "r²SCAN", "program": "our DFT code", "energy_above_hull_meV_per_atom": 30, "magnetic_order": "none"}, "run_times": {"this_property": ["Our DFT code, r²SCAN single point with Bader charges (12 atoms, 150 k-points): 38 s on 4 vCPUs (AMD EPYC)."]}}